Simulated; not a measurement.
{"formula": "TlMgVCl6", "space_group": "C2/c", "property": "Bader charges", "method": {"name": "r²SCAN+U+rVV10 (U = 1 eV on V), with Bader's analysis of the density", "program": "our DFT code", "known_error": "In our tests on over 100 crystals, our DFT code's and VASP's mean charges of an element differed by 0.01 e in the median, and by about 0.3 e at most, in perchlorates, where our DFT code's match a calculation with all the electrons."}, "notes": ["A Bader charge is not an oxidation state: in a salt it's usually smaller, and in an alloy it also counts how the atoms share the space.", "Our own script averages the atoms' charges, and gives any maximum of the density on a bond between two like atoms of a non-metal or metalloid to those atoms.", "The values leave out spin–orbit coupling.", "The remaining notes are on the crystal's structure and ground state.", "In our tests on five chlorides and bromides, the gap in r²SCAN with a U was up to 1.5 eV too narrow.", "r²SCAN+U+rVV10 can choose the wrong magnetic order, or give one to a crystal that really has none.", "With a U, an order of the d orbitals can distort a crystal far more than it really does."], "caution": "The crystal's structure or ground state is in some doubt; see the notes after the results.", "values": {"mean_charges_e": {"Tl": 0.81, "Mg": 1.74, "V": 1.79, "Cl": -0.72}, "mean_basin_volumes_Å3": {"Tl": 32.6, "Mg": 5.4, "V": 9.4, "Cl": 31.1}}, "structure": {"cell": {"a": 6.36, "b": 10.989, "c": 13.83, "beta": 90.59}, "sites": [["Tl", "4a", 0, 0, 0], ["Mg", "4e", 0, 0.3331, 0.25], ["V", "4e", 0, 0.668, 0.25], ["Cl", "8f", 0.1233, 0.4946, 0.8519], ["Cl", "8f", 0.1786, 0.1896, 0.8509], ["Cl", "8f", 0.1938, 0.182, 0.3501]], "relaxed_in": "r²SCAN+U+rVV10 (U = 1 eV on V)", "starting_structure": "a calculated one from the Alexandria database"}, "ground_state": {"method": "r²SCAN+U+rVV10", "program": "our DFT code", "energy_above_hull_meV_per_atom": 27, "magnetic_order": "ferromagnetic", "kind_of_order_is_decided_in_this_method": false}, "notes_on_the_results": {"notes": ["The basins leave out 3% of the cell, where the density is under 0.001 electrons per bohr³.", "The remaining notes are on the crystal's structure and ground state.", "The crystal's relaxation began in space group P-31c with 18 atoms in the primitive cell, and didn't keep that symmetry.", "The magnetic order is undecided, since the lowest states are too close to rank with confidence.", "The gap depends on the order: in r²SCAN+U+rVV10 and on the same k-points, another state, with opposed spins and no net moment, has a gap that is 0.16 eV wider."]}, "run_times": {"this_property": ["Our DFT code, r²SCAN+U+rVV10 single point with Bader charges (18 atoms, 96 k-points, spin-polarised): 97 s on 16 vCPUs (Intel Xeon)."]}}